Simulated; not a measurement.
{"property": "XPS core-level shifts at a defect", "host": "crystalline InGaZnO₄, with Ga and Zn ordered in rows", "formula": "InGaZnO4", "space_group": "P2/m", "defect": "Ti on a site of Ga", "symbol": "Ti_Ga(+1)", "charge": 1, "series": ["Core-level shifts of the host's atoms around a guest on a site of Ga in crystalline InGaZnO₄, with Ga and Zn ordered in rows"], "method": "Every value is calculated by DFT, and not measured, in the plane-wave PAW program VASP 6.6.1. The cell has 168 sites, on a lattice from r²SCAN in our DFT code, with one mean-value k-point, a cutoff of 410 eV, a finer grid for the density than usual and the PAW files Ga_d_GW, In_d, O, Ti_sv and Zn. The start is the lowest state of this charge in an earlier search of many sites, shapes and spins, in r²SCAN and HSE06. Its relaxation is in the meta-GGA r²SCAN, as a closed shell. That state's bonds, charges and core levels are used to choose at most three atoms, within 5.5 Å of the defect. On that structure, r²SCAN, the screened hybrid HSE06 and the GGA PBEsol give each one's binding energy as the difference of two total energies (ΔSCF), without and with a whole core hole. Its electron leaves the cell, the valence electrons relax, and the atoms and the other core electrons are held. The hole has no spin, and there is no spin–orbit coupling. Such an energy holds a constant of the PAW file, so only its shift is given, from a reference in the same supercell. Our own code aligns each cell with the perfect one by its far atoms' core levels, and takes out the potential of a charged defect's images, as Kumagai and Oba's point charges (Phys. Rev. B 89, 195205) in the crystal's calculated static permittivity. Bader charges are from critic2, with the smooth valence density summed in the whole density's basins, so they can differ from all-electron ones. The warm-ups start from neutral atoms' density, which in a charged cell draws a harmless warning from VASP's mixer (BRMIX).", "definitions": "A positive shift is to a higher binding energy. It's that between two peaks of one sample, with one Fermi level, in the limit of few defects. A defect that moves the Fermi level also moves all the peaks together, which isn't counted. A charged defect's own potential is counted, with no screening by free carriers or by a nearby defect of the other sign. The initial-state part is from the Kohn–Sham core level in the ground state, and the screening part is the rest, which is negative where the electrons screen the hole better than at the reference. The final state is the one that an SCF with a closed shell reached, and there are no satellites, widths or intensities. Few atoms lie beside a dilute defect, so a shift doesn't show that its peak could be seen. A small v is a vacancy.", "lab_check": "This method missed its lab check, whose mark was a mean miss of 25%. On 36 shifts of a host's atom with one or two known bonds changed, r²SCAN's mean miss was 0.63 eV, or 56% of the measured shifts' mean size (59% in HSE06 and 52% in PBEsol). Of the 34 that were measured at 0.3 eV or more, it gave 33 the right sign and 1 almost no shift, but it gave the smaller shift of Si–H in silicon the wrong sign. All are lines of O, C, Si, Ge or As, so no metal's line was checked, and none was measured at a lone defect in a bulk crystal. They are of the same bond at a surface, at an interface or in a film, where its strain, screening and charge differ. Our shift was too large in 13 of the 14 where our defect was charged (mostly O–H), and too small in 15 of the 22 where it was neutral. On 6 shifts between two forms of a guest, mostly in heavily doped or implanted samples, r²SCAN's mean miss was 2.55 eV (89%), with every sign right. Most of that miss is from two shifts in SiO₂ between forms of opposite charge, which it made about 2.5 times too large.", "known_error": "In our tests in r²SCAN, a cell about twice as large moved 35 shifts at 16 charged defects by a mean 0.02 eV (1.5% of their mean size) and at most 0.08, and 12 shifts at 6 neutral ones by a mean 0.04 eV (6%) and at most 0.15, at a deep defect in silicon. A cutoff of 600 eV with harder PAW files for the light elements moved 20 shifts by a mean 0.01 eV (0.7%). Like atoms' core levels in the perfect cells differ by up to 0.04 eV, and mostly by under 0.01, so a shift of under 0.1 eV means little. Searching 47 defects again, with three times the random moves, found a state that was over 0.1 eV lower at 5 of their 154 stable charges (3%), all in oxides.", "notes": ["Ti's own line isn't given, as this defect is the reference for Ti's other forms in this crystal."], "lines": [{"line": "O 1s", "atom": "O2", "which": "the O whose bonds the defect changes most, or one of several such, which is on or near a site of its own, 1.8 Å from the nearest part of the defect", "neighbours_in_r²SCAN": "1 Ti at 1.81 Å and 2 Zn at 2.00 Å", "Bader_charge_in_r²SCAN_e": -1.22, "against": "the line of O on the same kind of site in the perfect crystal", "shift_eV": {"r²SCAN": 0.44, "HSE06": 0.48, "PBEsol": 0.39}, "shift_from_the_mean_line_of_all_its_sites_eV": {"r²SCAN": 0.52, "HSE06": 0.55, "PBEsol": 0.48}, "agreement_between_methods": "The three methods agree on the sign. They span 0.09 eV, or 21% of their mean size.", "parts_in_r²SCAN_eV": {"initial_state": 0.67, "screening": -0.23}, "alignment_and_images_included_in_r²SCAN_eV": 0.3, "reference_sites_in_r²SCAN": [{"is_this_atom's": true, "share": 0.25, "neighbours": "2 Ga at 1.88 to 2.15 Å and 2 Zn at 1.97 to 1.98 Å", "Bader_charge_e": -1.3, "shift_from_the_mean_eV": 0.07}, {"share": 0.25, "neighbours": "2 Ga at 1.89 to 1.90 Å and 2 Zn at 1.99 to 2.34 Å", "Bader_charge_e": -1.3, "shift_from_the_mean_eV": 0.27}, {"share": 0.25, "neighbours": "1 Zn at 1.98 Å and 3 In at 2.15 to 2.17 Å", "Bader_charge_e": -1.28, "shift_from_the_mean_eV": -0.24}, {"share": 0.25, "neighbours": "1 Ga at 1.94 Å and 3 In at 2.21 to 2.23 Å", "Bader_charge_e": -1.3, "shift_from_the_mean_eV": -0.1}]}, {"line": "Ga 2p", "atom": "Ga7", "which": "of the Ga at and around the defect, the one with the largest initial-state shift, which is on or near a site of its own, 3.2 Å from the nearest part of the defect", "neighbours_in_r²SCAN": "4 O at 1.87 to 1.88 Å", "Bader_charge_in_r²SCAN_e": 1.91, "against": "the line of Ga in the perfect crystal", "shift_eV": {"r²SCAN": 0.5, "HSE06": 0.52, "PBEsol": 0.47}, "agreement_between_methods": "The three methods agree on the sign. They span 0.05 eV, or 10% of their mean size.", "parts_in_r²SCAN_eV": {"initial_state": 0.52, "screening": -0.02}, "alignment_and_images_included_in_r²SCAN_eV": 0.29, "reference_sites_in_r²SCAN": [{"neighbours": "5 O at 1.88 to 2.15 Å", "Bader_charge_e": 1.93}]}, {"line": "Zn 2p", "atom": "Zn8", "which": "of the Zn at and around the defect, the one with the largest initial-state shift, which is on or near a site of its own, 3.3 Å from the nearest part of the defect", "neighbours_in_r²SCAN": "5 O at 1.95 to 2.46 Å", "Bader_charge_in_r²SCAN_e": 1.32, "against": "the line of Zn in the perfect crystal", "shift_eV": {"r²SCAN": 0.45, "HSE06": 0.47, "PBEsol": 0.42}, "agreement_between_methods": "The three methods agree on the sign. They span 0.05 eV, or 11% of their mean size.", "parts_in_r²SCAN_eV": {"initial_state": 0.48, "screening": -0.03}, "alignment_and_images_included_in_r²SCAN_eV": 0.29, "reference_sites_in_r²SCAN": [{"neighbours": "5 O at 1.97 to 2.34 Å", "Bader_charge_e": 1.33}]}], "structure_in_r²SCAN": {"shape": "One Ti lies on a 5-fold site of Ga, with 5 O at 1.81 to 2.16 Å.", "largest_force_eV_per_Å": 0.03, "triplet_above_the_closed_shell_at_this_structure_and_k_point_eV": 2.61, "nearest_and_most_shifted_atoms": {"columns": "atom, x, y and z (Å from the defect's middle), Bader charge (e), and initial-state shift (eV; Ga 2p, In 3d, O 1s and Zn 2p) from its own site in the perfect crystal, or for one of the defect's own atoms from its reference", "rows": ["Ti1 0.000 0.000 0.000 +2.25 –", "O2 1.559 0.902 -0.157 -1.22 +0.67", "O3 -1.588 0.968 -0.195 -1.25 +0.65", "O4 0.046 -1.860 -0.192 -1.25 +0.65", "O5 -0.033 -0.019 1.909 -1.27 +0.51", "O6 0.046 0.026 -2.163 -1.31 +0.64", "Ga7 1.619 0.932 -2.643 +1.91 +0.52", "Zn8 -1.680 0.923 -2.651 +1.32 +0.48", "Zn9 -0.037 -1.917 -2.652 +1.32 +0.48", "Ga10 -1.655 2.883 -0.040 +1.93 +0.38", "Ga11 1.669 -2.876 -0.033 +1.93 +0.38", "Zn12 3.332 -0.003 0.058 +1.34 +0.44", "Zn13 1.665 2.890 0.056 +1.34 +0.43", "Zn14 -3.345 -0.023 0.028 +1.33 +0.42", "Zn15 -1.691 -2.889 0.029 +1.33 +0.43", "In16 1.678 0.968 3.062 +1.94 +0.33", "O17 3.190 -0.010 -2.250 -1.30 +0.50", "O18 1.586 2.764 -2.255 -1.30 +0.48"]}, "primitive_cell_Å": ["6.6346 0.0248 0.0275", "-1.6479 2.8543 0.0000", "1.6985 0.9806 8.6074"], "supercell_matrix": [[-2, -3, 1], [0, 3, -1], [-1, -3, -1]], "nearest_image_Å": 13.2}, "run_times": ["r²SCAN relaxation in VASP, with core levels and a triplet's single point (168 atoms): 2,721 s on 16 vCPUs (AMD EPYC).", "r²SCAN relaxation of the perfect cell in VASP, with core levels (168 atoms): 1,183 s on 16 vCPUs (AMD EPYC).", "r²SCAN single point in VASP, and its Bader charges in critic2, 2 runs (168 atoms): 584 to 760 s each on 16 vCPUs (AMD EPYC, Intel Xeon).", "r²SCAN single points without a core hole and with each, in VASP, from a semilocal warm-up, 4 runs (168 atoms): 829 to 2,516 s each on 16 vCPUs (AMD EPYC, Intel Xeon).", "HSE06 single point without a core hole, in VASP, from a semilocal warm-up, 2 runs (168 atoms): 3,329 to 3,777 s each on 16 vCPUs (AMD EPYC).", "HSE06 single point with a core hole, in VASP, from a semilocal warm-up, 9 runs (168 atoms): 2,747 to 4,796 s each on 16 vCPUs (AMD EPYC, Intel Xeon).", "PBEsol single points without a core hole and with each, in VASP, from a semilocal warm-up, 4 runs (168 atoms): 487 to 3,202 s each on 16 vCPUs (AMD EPYC).", "PBEsol single point without a core hole, in VASP, from a semilocal warm-up (168 atoms): 293 s on 16 vCPUs (AMD EPYC)."]}